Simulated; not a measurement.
{"formula": "Fr2NiBr5", "space_group": "I4mm", "property": "band gap", "method": {"name": "HSE06, without phonons or spin–orbit coupling", "program": "dft", "known_error": "In our tests on 44 magnetic insulators of 3d metals, HSE06 missed the measured gap, mostly an edge of absorption, by 0.7 eV on average, and was usually too wide."}, "notes": ["The least direct gap is taken within one spin.", "HSE06 can hold up moments and open a false gap in a compound that is really a metal, as many with one d electron or a mixed valence are.", "HSE06 with spin–orbit coupling isn't set up here for magnets.", "Spin–orbit coupling, which is left out, may change this gap.", "Coordinates of k are in the reciprocal axes of the conventional cell.", "The remaining notes are on the crystal's structure and ground state.", "Nearly all the compounds of Fr from which the hull is built are copies of like elements' compounds, so a missing competing phase is likelier than usual.", "r²SCAN+U+rVV10 can choose the wrong magnetic order, or give one to a crystal that really has none."], "values": {"band_gap_eV": 0.88, "gap_type": "indirect", "valence_top_at": "Γ", "conduction_bottom_at": "zone-boundary point k = (0.5, 0.5, 0.5)", "least_direct_gap_eV": 1.06, "least_direct_gap_at": "zone-boundary point k = (0.5, 0.5, 0)", "band_gap_with_spin_orbit_eV": null, "sizes_of_the_largest_moments_within_atomic_spheres_μB": {"Ni": 1.21}}, "structure": {"cell": {"a": 7.588, "c": 10.429}, "sites": [["Fr", "4b", 0, 0.5, 0], ["Ni", "2a", 0, 0, 0.2153], ["Br", "2a", 0, 0, 0.9782], ["Br", "8c", 0.2221, 0.2221, 0.2513]], "relaxed_in": "r²SCAN+U+rVV10 (U = 2.4 eV on Ni)", "starting_structure": "a guess, made by putting other elements into another crystal's structure, with its cell estimated from like compounds, by learned potentials and a fit to DFT's volumes"}, "ground_state": {"method": "r²SCAN+U+rVV10", "program": "dft", "energy_above_hull_meV_per_atom": 106, "band_gap_eV": 0.26, "band_gap_with_spin_orbit_eV": 0.13, "magnetic_order": "ferromagnetic"}, "notes_on_the_results": {"notes": ["Both edges belong to the majority spin."]}, "run_times": {"this_property": ["HSE06 single point with band energies, 3 runs (8 atoms, 3×3×3 k-mesh, spin-polarised): from 42 s to 86 s (both of those: bands at 5 k-points) on 16 vCPUs (Intel Xeon), summing to 3.4 min.", "PBEsol+U single point, 2 runs (8 atoms, 2×2×2 k-mesh, spin-polarised): 10 to 13 s each on 4 vCPUs (Intel Xeon).", "PBEsol+U search for the lowest filling of the orbitals (8 atoms, 2×2×2 k-mesh, spin-polarised, light settings): 10 s on 4 vCPUs (Intel Xeon).", "Together these used 57 vCPU-minutes."]}}